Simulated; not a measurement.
{"formula": "YCu2PuO2S2", "space_group": "P4mm", "property": "relaxed structure and formation energy", "method": {"name": "r²SCAN", "program": "dft", "known_error": "On compounds of Pa to Cm in our tests, with or without rVV10, it missed over 50 measured formation enthalpies by 0.07 to 0.08 eV per atom and 147 volumes by 2.2% on average."}, "notes": ["A learned potential took the relaxation's first steps, and DFT finished it. No distortion of lower symmetry was looked for, except any that an order of spins or orbitals brings, so the crystal may be unstable against one.", "The hull is built from a list of measured and predicted phases of these elements, in the same method. Most of those were relaxed by a learned potential and then loosely by DFT, which in a few left the potential's cell as it was.", "In our tests the cohesive energies of 22 transition metals missed by 0.4 eV per atom on average, and a compound carries its elements' errors in proportion.", "In our tests the cohesive energies of Th to Cm missed by up to 1 eV per atom.", "The density takes Pu's mass number as 244.", "A label such as S1 counts that element's sites, in the structure's order.", "Our list of phases has no other structure of this formula, so none was compared.", "r²SCAN binds monovalent Cu in oxides too weakly against divalent Cu and the metal, by about 0.1 eV for each Cu atom in our test against measurement. So it makes Cu₂O unstable against CuO and Cu, though the real one is stable.", "A partly filled 5f shell has several states in r²SCAN, and a calculation can end in one that is up to 0.1 eV per atom above the lowest, with another gap and another ranking of the magnetic orders.", "The moments on plutonium are the spins alone, without the orbital moment, which opposes the spin and is usually as large or larger. The real moments on plutonium, and their order, may be quite different, or they may vanish. With five 5f electrons plutonium's real moment is about 1 μB at most, and with six it is zero, so a larger spin here doesn't mean a larger real moment.", "Plutonium has no stable isotope, so this crystal is radioactive.", "r²SCAN can choose the wrong magnetic order, or give one to a crystal that really has none."], "caution": "Some of these results are doubtful; see the notes after them.", "structure": {"cell": {"a": 3.84, "c": 8.397}, "sites": [["Y", "1a", 0, 0, 0], ["Cu", "2c", 0.5, 0, 0.3592], ["Pu", "1b", 0.5, 0.5, 0.7131], ["O", "2c", 0.5, 0, 0.8657], ["S", "1a", 0, 0, 0.5292], ["S", "1b", 0.5, 0.5, 0.1885]], "relaxed_in": "r²SCAN", "before_relaxation": {"source": "a calculated one from the Open Quantum Materials Database", "space_group": "P4mm", "cell": {"a": 3.866, "c": 8.4}, "sites": [["Y", "1a", 0, 0, 0], ["Cu", "2c", 0.5, 0, 0.353], ["Pu", "1b", 0.5, 0.5, 0.7108], ["O", "2c", 0.5, 0, 0.8673], ["S", "1a", 0, 0, 0.5284], ["S", "1b", 0.5, 0.5, 0.1892]]}}, "values": {"formation_energy_eV_per_atom": -2.135, "energy_above_hull_meV_per_atom": 46, "cohesive_energy_eV_per_atom": 5.48, "band_gap_eV": 0.15, "density_g_per_cm3": 7.46, "volume_Å3_per_atom": 15.48, "magnetic_order": "ferromagnetic", "kind_of_order_is_decided_in_this_method": false, "net_moment_μB_per_formula_unit": 5.0, "dimensions_of_bonding": 3, "is_polar": true, "nearest_neighbours_Å": {"Y–O": 2.23, "Pu–O": 2.31, "Cu–S": 2.39}, "neighbours": {"Y": "4 O at 2.23 Å and 4 S at 3.14 Å", "Cu": "4 S (2 at 2.39 and 2 at 2.40 Å) and 4 Cu at 2.72 Å [CuS₄ tetrahedron]", "Pu": "4 O at 2.31 Å and 4 S at 3.12 Å", "O": "2 Y at 2.23 Å and 2 Pu at 2.31 Å", "S1": "4 Cu at 2.39 Å and 4 Pu at 3.12 Å", "S2": "4 Cu at 2.40 Å and 4 Y at 3.14 Å"}, "shortest_distances_of_other_pairs_Å": {"Cu–Pu": 3.54, "Y–Cu": 3.58, "Y–Pu": 3.63, "Y–Y": 3.84, "Pu–Pu": 3.84}, "lowest_mixture_of_other_formulas": [{"formula": "Cu3Pu4O4S4", "space_group": "I-42m", "share_of_atoms": 0.469, "formation_energy_eV_per_atom": -2.22, "structure_is_by_analogy": true}, {"formula": "Y2O2S", "space_group": "P-3m1", "share_of_atoms": 0.312, "formation_energy_eV_per_atom": -3.516, "structure_is_from": "the Materials Project"}, {"formula": "Cu3S2", "space_group": "P-42_1m", "share_of_atoms": 0.156, "formation_energy_eV_per_atom": -0.267, "structure_is_by_analogy": true}, {"formula": "Cu", "share_of_atoms": 0.062}], "energy_above_that_mixture_meV_per_atom": 46}, "notes_on_the_results": {"notes": ["Through its 4 O and 4 S, Y shares faces with 4 Y, edges with 4 Cu and 4 Pu, and corners with 4 Y and 8 Cu. Through its 4 S, Cu shares edges with 2 Y, 4 Cu and 2 Pu, and corners with 4 Y, 4 Cu (Cu–S–Cu 107°) and 4 Pu. Through its 4 O and 4 S, Pu shares faces with 4 Pu, edges with 4 Y and 4 Cu, and corners with 8 Cu and 4 Pu.", "The formation energy is relative to hcp Y (ferromagnetic in r²SCAN, unlike the real metal; the moments lower that metal by about 40 meV per Y atom), fcc Cu, distorted δ-Pu (not its usual form, antiferromagnetic in r²SCAN, unlike the real metal), O₂ molecules and orthorhombic S₈.", "The magnetic order is undecided, since the lowest states are too close to rank with confidence.", "The gap depends on the order: in r²SCAN and on the same k-points, another state, with opposed spins and no net moment, has a gap that is 0.11 eV wider.", "A distortion to a lower symmetry shifts atoms by up to 0.02 Å, which is averaged out in the structure that is given. Before that averaging, Pu has 4 O (1 at 2.29, 2 at 2.31 and 1 at 2.33 Å).", "Whether the band gap is direct is left open, since the calculated cell, of 32 atoms, is nearly 4 copies of a smaller one, whose bands it folds together. r²SCAN puts the filled 5f levels of plutonium too high and the empty ones too low, so the real gap may be much wider than r²SCAN's.", "A further run with spin–orbit coupling isn't counted, since we couldn't show that it has the same state of the electrons.", "The bands are those of the cell of 32 atoms that gives the energy. It is made of copies or near copies of a smaller one, of 8 atoms, but a fresh run in that ended 9.7 meV per atom higher, with no gap on its own k-mesh. Such a difference can come from another state of the electrons, from a slight distortion that is lost, or from the k-mesh.", "A further start on the same structure and k-points, with the DFT code's light search for a lower state, ended at the same energy. That search tries few states, and is no full test of this one's stability, so there may be a lower one, with other bands."]}, "run_times": {"relaxation_and_ground_state": ["The learned potential PET-OMat, first guess at the structure, which DFT may not use (8 atoms): 12 s on 4 vCPUs (AMD EPYC).", "r²SCAN single point, 9 runs (spin-polarised): from 16 s (8 atoms, 72 k-points) to 70 s (8 atoms, 648 k-points) on 4 vCPUs (AMD EPYC), summing to 5.2 min.", "r²SCAN single point, 8 runs (spin-polarised): from 22 s (16 atoms, 196 k-points, light settings) to 3.5 min (32 atoms, 80 k-points) on 16 vCPUs, summing to 14 min.", "r²SCAN relaxation, 3 runs (spin-polarised): from 91 s (8 atoms, 294 k-points, 9 steps) to 14 min (32 atoms, 80 k-points, 5 steps) on 16 vCPUs, summing to 19 min.", "r²SCAN single point with band energies (32 atoms, 80 k-points, bands at 84 k-points, spin-polarised): 5.2 min on 16 vCPUs (Intel Xeon).", "r²SCAN single point with band energies, 2 runs (32 atoms, 80 k-points, spin-polarised): 25 min (bands at 8 k-points) and 31 min (bands at 25 k-points) on 4 vCPUs (Intel Xeon).", "r²SCAN single point with density of states (8 atoms, 144 k-points, 1,152-point k-mesh for the density of states, spin-polarised): 32 s on 16 vCPUs (Intel Xeon).", "r²SCAN+SOC single point with density of states (8 atoms, 144 k-points, 1,152-point k-mesh for the density of states): 2.4 min on 16 vCPUs (Intel Xeon).", "r²SCAN+SOC single point with band energies (8 atoms, 144 k-points, bands at 20 k-points): 73 s on 16 vCPUs (Intel Xeon).", "r²SCAN single point with a light search for a lower state (32 atoms, 80 k-points, spin-polarised): 23 min on 32 vCPUs (Intel Xeon).", "Together these used 27 vCPU-hours."]}}